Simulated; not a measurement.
{"formula": "Fe3Ga", "space_group": "Fm-3m", "property": "lattice thermal conductivity", "of": {"temperature_K": 300}, "method": {"name": "harmonic phonons by finite displacements in r²SCAN", "program": "Our DFT code for the forces and phonopy 4.13 for the interpolation, with our own scripts for the force constants and sums", "known_error": "In our tests of r²SCAN, 11 of 136 crystals with a measured structure had an imaginary mode, and in 7 crystals whose lowest mode was at 20i to 73i cm⁻¹, VASP's lay within 9 cm⁻¹ of it."}, "notes": ["The electrons are smeared by 0.15 eV, which weakens any anomaly that comes from the Fermi surface.", "The k-points can move a metal's low modes far: in our tests a denser mesh raised one by half in one metal, and made a large imaginary one real in another.", "Wavevectors q are in the reciprocal axes of the conventional cell.", "The remaining notes are on the crystal's structure and ground state.", "A real form can lie above another if it is made at high pressure or temperature. DFT can also misrank two forms, as r²SCAN puts rutile above anatase, and hcp Co above bcc.", "r²SCAN puts the magnetic metals Cr, Fe and Co too low in energy beside many of their compounds, so one that has been made can seem unstable, most of all where that element is among its competing phases.", "r²SCAN can give a metal moments that are too large, or that the real one lacks, and can choose the wrong order."], "caution": "Some of these results are doubtful; see the notes after them.", "structure": {"cell": {"a": 5.794}, "sites": [["Fe", "4a", 0, 0, 0], ["Fe", "8c", 0.25, 0.25, 0.25], ["Ga", "4b", 0.5, 0.5, 0.5]], "relaxed_in": "r²SCAN", "starting_structure": "a calculated one from the Materials Project"}, "values": {"conductivity_W_per_m_K": null}, "ground_state": {"method": "r²SCAN", "program": "our DFT code", "energy_above_hull_meV_per_atom": 65, "magnetic_order": "ferromagnetic"}, "notes_on_the_results": {"notes": ["No conductivity was calculated, since the Boltzmann equation needs every phonon to be real.", "The imaginary modes weren't calculated again with more k-points, although too few can make one where the bands are steep.", "There are imaginary modes at 1 of the 4 wavevectors that were calculated. The lowest calculated mode is 50i cm⁻¹ at q = (1/2, 1/2, 0). It has 67% of its kinetic energy on Fe and 33% on Ga, and moves the atoms mostly across the wavevector. So in r²SCAN the crystal would distort at 0 K, but that functional can invent such a mode in a magnetic metal. In our test it gave a stable ferromagnet (hcp Co) a mode of about 250i cm⁻¹ in two codes, where PBEsol has a real one at 266 cm⁻¹.", "The remaining notes are on the crystal's structure and ground state.", "The crystal lies 65 meV per atom above another structure of this formula, a measured one (COD 1525358) in space group Pm-3m."]}, "run_times": {"this_property": ["Our DFT code, r²SCAN single point, 2 runs (4 atoms, spin-polarised): 11 s (14×14×14 k-mesh) and 20 s (2,800 k-points) on 4 vCPUs (AMD EPYC).", "Our DFT code, r²SCAN single point, 8 runs (spin-polarised): from 30 s (4 atoms, 14×14×14 k-mesh) to 3.9 min (16 atoms, 700 k-points) on 16 vCPUs (AMD EPYC), summing to 13 min.", "phonopy, phonon spectrum and thermal properties from given force constants (4 atoms): 2 s on 4 vCPUs (Intel Xeon).", "phonopy, phonon density of states from given force constants (4 atoms): 2 s on 4 vCPUs (Intel Xeon).", "Together these used 3.4 vCPU-hours."]}}